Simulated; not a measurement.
{"series": "Single H atoms in oxygen vacancies in amorphous In–La oxide (In:La = 5:1)", "what_changes": "the site, named by the metals about the O that was taken out", "about": "These values are gathered from the members' own records, and the series may have further members that aren't given here. A pair of members is compared in the methods that have both. The methods disagree on it if two put it in opposite orders, each by more than any stated margin, and it's otherwise too close to tell if one is within that margin. Signs are counted likewise. A percentage is null where the mean size is within the margin. Agreement between methods doesn't show that they're right.", "quantities": [{"quantity": "the level (+1/−1) from the conduction edge, in eV", "methods_and_checks": ["Plane-wave PAW DFT, in periodic amorphous cells of 52 to 72 metal atoms that a learned potential quenched and r²SCAN relaxed. r²SCAN found the structures, and the hybrids are single points there. DD-PBE0 has 1/ε∞ of exact exchange, and HISS is a double range-separated hybrid. \"HSE06, relaxed\" is no single point, but has each structure converged again in HSE06. At each charge DFT relaxed starting structures about the site, and for a full shell that stayed there a learned potential proposed more. The lowest form at the site was taken, which needn't be the lowest in the cell. Where hops were searched, it then settled, step by step, into any lower minimum that it reaches with its electrons kept, either over less than 0.2 eV or, if that minimum is no hop away, by a way no higher than its lowest hop. Values are for the settled form unless they say otherwise. Only forms with the H on metal were searched, and a hydroxyl beside trapped electrons may lie lower, as one did by 1.1 eV in r²SCAN in a cell of amorphous SnO₂. Further electrons count as the defect's if a metal within 4.2 Å of the H has a good share of them, so their trap may be a new bond beside it. Some starts at −1 moved metals, an O or the H by 1 to 3 Å to make room for one, and how fast such a form arises is unknown. The learned potential followed up only the first round of those starts, and only where that gave a new or lower form. A formation energy has the Fermi level at the conduction edge, counts O from ½O₂ and H from ½H₂ at rest, and has Kumagai and Oba's correction for a charge's images. A level (q/q′) is the Fermi level at which those charges tie. Levels are counted from the same method's conduction edge in the perfect cell, with its atoms at rest, so a negative one is in the gap and a positive one in the band. A site that has no such form, as one that traps nothing, has no value. A random sample of defects was repeated, across some tens of amorphous oxides of In or Sn with various other cations. From each method's conduction edge, 136 levels lay on average 0.53 eV higher in r²SCAN than in the RPA with G₀W₀'s edge, and 0.38 higher in HSE06 (20 and 14% of G₀W₀'s gap). DD-PBE0's and HISS's differed from the RPA's by 2 and 4% of it (root mean squares), though their gaps are 19 and 23% wider. None of those was a one-electron level, or that of a hydroxyl's own search. Shallow forms may ionise in a larger cell. Nothing that this method gives for defects in this film has been checked against measurements. Against six measured amorphous oxides with Sn or Mg, HSE06's gaps were on average 31% too narrow, and HISS's and DD-PBE0's 12 and 15% off (root mean squares). What follows is of the same method in oxides of In, Ga and Zn alone. We found no measured thermodynamic level or formation energy of this defect in an amorphous film, so those and their trends with composition are unchecked. In crystalline ZnO, r²SCAN makes H on an O site a shallow donor, as is observed. Five of hydrogen's harmonic wavenumbers in crystalline ZnO and In₂O₃ were 5.3% from measured ones in r²SCAN (root mean square, with the stretches' anharmonicity taken out), which just misses our bar of 5%. This defect's two were 8% low and 5% high. HSE06's gap of amorphous InGaZnO₄ is 21% under measured ones, and DD-PBE0's and HISS's are 8 to 9% over."], "members": [{"member": "cell 1, site 89 (In4)", "r²SCAN": 1.16, "HSE06": 1.15, "DD-PBE0": 0.84, "HISS": 1.06, "HSE06, relaxed": 1.12}, {"member": "cell 2, site 135 (In2La2)", "r²SCAN": 0.61, "HSE06": 0.41, "DD-PBE0": 0.11, "HISS": 0.09, "HSE06, relaxed": 0.4}, {"member": "cell 3, site 96 (In4)", "note": "Its trapped form is shallow in r²SCAN.", "r²SCAN": 1.03, "HSE06": 0.95, "DD-PBE0": 0.66, "HISS": 0.77}, {"member": "cell 4, site 93 (In3La)", "note": "Its trapped form is shallow in r²SCAN.", "r²SCAN": 0.89, "HSE06": 0.78, "DD-PBE0": 0.49, "HISS": 0.61, "HSE06, relaxed": 0.73}, {"member": "cell 5, site 95 (In3La)", "r²SCAN": 0.64, "HSE06": 0.47, "DD-PBE0": 0.17, "HISS": 0.21, "HSE06, relaxed": 0.45}, {"member": "cell 6, site 114 (In2La2)", "note": "Its trapped form is shallow in r²SCAN.", "r²SCAN": 0.95, "HSE06": 0.8, "DD-PBE0": 0.51, "HISS": 0.54, "HSE06, relaxed": 0.75}], "agreement": {"margin": 0.05, "all methods": {"on_each_member's_sign": {"agree": 6, "disagree": 0}, "on_each_pair's_order": {"agree": 13, "disagree": 1, "too_close_to_tell": 1}}, "HSE06 against r²SCAN": {"on_each_member's_sign": {"agree": 6, "disagree": 0}, "on_each_pair's_order": {"agree": 13, "disagree": 0, "too_close_to_tell": 2}, "mean_difference": -0.12, "mean_absolute_difference_as_percent_of_the_mean_size": 13.6, "mean_absolute_difference_in_changes_between_members_as_percent_of_their_mean_size": 31.7}, "DD-PBE0 against r²SCAN": {"on_each_member's_sign": {"agree": 6, "disagree": 0}, "on_each_pair's_order": {"agree": 13, "disagree": 0, "too_close_to_tell": 2}, "mean_difference": -0.417, "mean_absolute_difference_as_percent_of_the_mean_size": 47.3, "mean_absolute_difference_in_changes_between_members_as_percent_of_their_mean_size": 31.2}, "HISS against r²SCAN": {"on_each_member's_sign": {"agree": 6, "disagree": 0}, "on_each_pair's_order": {"agree": 13, "disagree": 1, "too_close_to_tell": 1}, "mean_difference": -0.333, "mean_absolute_difference_as_percent_of_the_mean_size": 37.9, "mean_absolute_difference_in_changes_between_members_as_percent_of_their_mean_size": 68.8}, "HSE06, relaxed against r²SCAN": {"on_each_member's_sign": {"agree": 5, "disagree": 0}, "on_each_pair's_order": {"agree": 8, "disagree": 0, "too_close_to_tell": 2}, "mean_difference": -0.16, "mean_absolute_difference_as_percent_of_the_mean_size": 18.8, "mean_absolute_difference_in_changes_between_members_as_percent_of_their_mean_size": 27.0}}}, {"quantity": "the level (+1/−1) from the conduction edge once each charge has made the most downhill of its lowest few hops, if any, in eV", "methods_and_checks": ["Plane-wave PAW DFT, in periodic amorphous cells of 52 to 72 metal atoms that a learned potential quenched and r²SCAN relaxed. r²SCAN found the structures, and the hybrids are single points there. DD-PBE0 has 1/ε∞ of exact exchange, and HISS is a double range-separated hybrid. \"HSE06, relaxed\" is no single point, but has each structure converged again in HSE06. At each charge DFT relaxed starting structures about the site, and for a full shell that stayed there a learned potential proposed more. The lowest form at the site was taken, which needn't be the lowest in the cell. Where hops were searched, it then settled, step by step, into any lower minimum that it reaches with its electrons kept, either over less than 0.2 eV or, if that minimum is no hop away, by a way no higher than its lowest hop. Values are for the settled form unless they say otherwise. Only forms with the H on metal were searched, and a hydroxyl beside trapped electrons may lie lower, as one did by 1.1 eV in r²SCAN in a cell of amorphous SnO₂. Further electrons count as the defect's if a metal within 4.2 Å of the H has a good share of them, so their trap may be a new bond beside it. Some starts at −1 moved metals, an O or the H by 1 to 3 Å to make room for one, and how fast such a form arises is unknown. The learned potential followed up only the first round of those starts, and only where that gave a new or lower form. A formation energy has the Fermi level at the conduction edge, counts O from ½O₂ and H from ½H₂ at rest, and has Kumagai and Oba's correction for a charge's images. A level (q/q′) is the Fermi level at which those charges tie. Levels are counted from the same method's conduction edge in the perfect cell, with its atoms at rest, so a negative one is in the gap and a positive one in the band. A site that has no such form, as one that traps nothing, has no value. A random sample of defects was repeated, across some tens of amorphous oxides of In or Sn with various other cations. From each method's conduction edge, 136 levels lay on average 0.53 eV higher in r²SCAN than in the RPA with G₀W₀'s edge, and 0.38 higher in HSE06 (20 and 14% of G₀W₀'s gap). DD-PBE0's and HISS's differed from the RPA's by 2 and 4% of it (root mean squares), though their gaps are 19 and 23% wider. None of those was a one-electron level, or that of a hydroxyl's own search. Shallow forms may ionise in a larger cell. Nothing that this method gives for defects in this film has been checked against measurements. Against six measured amorphous oxides with Sn or Mg, HSE06's gaps were on average 31% too narrow, and HISS's and DD-PBE0's 12 and 15% off (root mean squares). What follows is of the same method in oxides of In, Ga and Zn alone. We found no measured thermodynamic level or formation energy of this defect in an amorphous film, so those and their trends with composition are unchecked. In crystalline ZnO, r²SCAN makes H on an O site a shallow donor, as is observed. Five of hydrogen's harmonic wavenumbers in crystalline ZnO and In₂O₃ were 5.3% from measured ones in r²SCAN (root mean square, with the stretches' anharmonicity taken out), which just misses our bar of 5%. This defect's two were 8% low and 5% high. HSE06's gap of amorphous InGaZnO₄ is 21% under measured ones, and DD-PBE0's and HISS's are 8 to 9% over."], "members": [{"member": "cell 1, site 89 (In4)", "r²SCAN": 1.16, "HSE06": 1.15, "DD-PBE0": 0.84, "HISS": 1.06, "HSE06, relaxed": 1.12}, {"member": "cell 2, site 135 (In2La2)", "r²SCAN": 0.8, "HSE06": 0.64, "DD-PBE0": 0.34, "HISS": 0.25, "HSE06, relaxed": 0.61}, {"member": "cell 3, site 96 (In4)", "note": "Its trapped form is shallow in r²SCAN.", "r²SCAN": 1.03, "HSE06": 0.95, "DD-PBE0": 0.66, "HISS": 0.77}, {"member": "cell 4, site 93 (In3La)", "note": "Its trapped form is shallow in r²SCAN.", "r²SCAN": 0.89, "HSE06": 0.78, "DD-PBE0": 0.49, "HISS": 0.61, "HSE06, relaxed": 0.73}, {"member": "cell 5, site 95 (In3La)", "r²SCAN": 0.86, "HSE06": 0.76, "DD-PBE0": 0.46, "HISS": 0.47, "HSE06, relaxed": 0.74}, {"member": "cell 6, site 114 (In2La2)", "note": "Its trapped form is shallow in r²SCAN.", "r²SCAN": 1.07, "HSE06": 0.97, "DD-PBE0": 0.68, "HISS": 0.67, "HSE06, relaxed": 0.92}], "agreement": {"margin": 0.05, "all methods": {"on_each_member's_sign": {"agree": 6, "disagree": 0}, "on_each_pair's_order": {"agree": 13, "disagree": 0, "too_close_to_tell": 2}}, "HSE06 against r²SCAN": {"on_each_member's_sign": {"agree": 6, "disagree": 0}, "on_each_pair's_order": {"agree": 13, "disagree": 0, "too_close_to_tell": 2}, "mean_difference": -0.0933, "mean_absolute_difference_as_percent_of_the_mean_size": 9.6, "mean_absolute_difference_in_changes_between_members_as_percent_of_their_mean_size": 32.7}, "DD-PBE0 against r²SCAN": {"on_each_member's_sign": {"agree": 6, "disagree": 0}, "on_each_pair's_order": {"agree": 13, "disagree": 0, "too_close_to_tell": 2}, "mean_difference": -0.39, "mean_absolute_difference_as_percent_of_the_mean_size": 40.3, "mean_absolute_difference_in_changes_between_members_as_percent_of_their_mean_size": 31.1}, "HISS against r²SCAN": {"on_each_member's_sign": {"agree": 6, "disagree": 0}, "on_each_pair's_order": {"agree": 13, "disagree": 0, "too_close_to_tell": 2}, "mean_difference": -0.33, "mean_absolute_difference_as_percent_of_the_mean_size": 34.1, "mean_absolute_difference_in_changes_between_members_as_percent_of_their_mean_size": 108.2}, "HSE06, relaxed against r²SCAN": {"on_each_member's_sign": {"agree": 5, "disagree": 0}, "on_each_pair's_order": {"agree": 9, "disagree": 0, "too_close_to_tell": 1}, "mean_difference": -0.132, "mean_absolute_difference_as_percent_of_the_mean_size": 13.8, "mean_absolute_difference_in_changes_between_members_as_percent_of_their_mean_size": 36.6}}}, {"quantity": "the formation energy at charge +1, in eV", "methods_and_checks": ["Plane-wave PAW DFT, in periodic amorphous cells of 52 to 72 metal atoms that a learned potential quenched and r²SCAN relaxed. r²SCAN found the structures, and the hybrids are single points there. DD-PBE0 has 1/ε∞ of exact exchange, and HISS is a double range-separated hybrid. \"HSE06, relaxed\" is no single point, but has each structure converged again in HSE06. At each charge DFT relaxed starting structures about the site, and for a full shell that stayed there a learned potential proposed more. The lowest form at the site was taken, which needn't be the lowest in the cell. Where hops were searched, it then settled, step by step, into any lower minimum that it reaches with its electrons kept, either over less than 0.2 eV or, if that minimum is no hop away, by a way no higher than its lowest hop. Values are for the settled form unless they say otherwise. Only forms with the H on metal were searched, and a hydroxyl beside trapped electrons may lie lower, as one did by 1.1 eV in r²SCAN in a cell of amorphous SnO₂. Further electrons count as the defect's if a metal within 4.2 Å of the H has a good share of them, so their trap may be a new bond beside it. Some starts at −1 moved metals, an O or the H by 1 to 3 Å to make room for one, and how fast such a form arises is unknown. The learned potential followed up only the first round of those starts, and only where that gave a new or lower form. A formation energy has the Fermi level at the conduction edge, counts O from ½O₂ and H from ½H₂ at rest, and has Kumagai and Oba's correction for a charge's images. A level (q/q′) is the Fermi level at which those charges tie. Levels are counted from the same method's conduction edge in the perfect cell, with its atoms at rest, so a negative one is in the gap and a positive one in the band. A site that has no such form, as one that traps nothing, has no value. A random sample of defects was repeated, across some tens of amorphous oxides of In or Sn with various other cations. From each method's conduction edge, 136 levels lay on average 0.53 eV higher in r²SCAN than in the RPA with G₀W₀'s edge, and 0.38 higher in HSE06 (20 and 14% of G₀W₀'s gap). DD-PBE0's and HISS's differed from the RPA's by 2 and 4% of it (root mean squares), though their gaps are 19 and 23% wider. None of those was a one-electron level, or that of a hydroxyl's own search. Shallow forms may ionise in a larger cell. Nothing that this method gives for defects in this film has been checked against measurements. Against six measured amorphous oxides with Sn or Mg, HSE06's gaps were on average 31% too narrow, and HISS's and DD-PBE0's 12 and 15% off (root mean squares). What follows is of the same method in oxides of In, Ga and Zn alone. We found no measured thermodynamic level or formation energy of this defect in an amorphous film, so those and their trends with composition are unchecked. In crystalline ZnO, r²SCAN makes H on an O site a shallow donor, as is observed. Five of hydrogen's harmonic wavenumbers in crystalline ZnO and In₂O₃ were 5.3% from measured ones in r²SCAN (root mean square, with the stretches' anharmonicity taken out), which just misses our bar of 5%. This defect's two were 8% low and 5% high. HSE06's gap of amorphous InGaZnO₄ is 21% under measured ones, and DD-PBE0's and HISS's are 8 to 9% over."], "members": [{"member": "cell 1, site 89 (In4)", "r²SCAN": 2.56, "HSE06": 2.48, "DD-PBE0": 2.78, "HISS": 3.04, "HSE06, relaxed": 2.51}, {"member": "cell 2, site 135 (In2La2)", "r²SCAN": 3.11, "HSE06": 3.1, "DD-PBE0": 3.4, "HISS": 3.64, "HSE06, relaxed": 3.09}, {"member": "cell 3, site 96 (In4)", "r²SCAN": 3.2, "HSE06": 3.11, "DD-PBE0": 3.41, "HISS": 3.64, "HSE06, relaxed": 3.14}, {"member": "cell 4, site 93 (In3La)", "r²SCAN": 3.35, "HSE06": 3.28, "DD-PBE0": 3.59, "HISS": 3.84, "HSE06, relaxed": 3.32}, {"member": "cell 5, site 95 (In3La)", "r²SCAN": 2.99, "HSE06": 2.88, "DD-PBE0": 3.18, "HISS": 3.39, "HSE06, relaxed": 2.9}, {"member": "cell 6, site 114 (In2La2)", "r²SCAN": 3.01, "HSE06": 2.95, "DD-PBE0": 3.26, "HISS": 3.52, "HSE06, relaxed": 2.96}], "agreement": {"margin": 0.05, "all methods": {"on_each_member's_sign": {"agree": 6, "disagree": 0}, "on_each_pair's_order": {"agree": 13, "disagree": 0, "too_close_to_tell": 2}}, "HSE06 against r²SCAN": {"on_each_member's_sign": {"agree": 6, "disagree": 0}, "on_each_pair's_order": {"agree": 13, "disagree": 0, "too_close_to_tell": 2}, "mean_difference": -0.07, "mean_absolute_difference_as_percent_of_the_mean_size": 2.3, "mean_absolute_difference_in_changes_between_members_as_percent_of_their_mean_size": 12.8}, "DD-PBE0 against r²SCAN": {"on_each_member's_sign": {"agree": 6, "disagree": 0}, "on_each_pair's_order": {"agree": 13, "disagree": 0, "too_close_to_tell": 2}, "mean_difference": 0.233, "mean_absolute_difference_as_percent_of_the_mean_size": 7.7, "mean_absolute_difference_in_changes_between_members_as_percent_of_their_mean_size": 13.7}, "HISS against r²SCAN": {"on_each_member's_sign": {"agree": 6, "disagree": 0}, "on_each_pair's_order": {"agree": 13, "disagree": 0, "too_close_to_tell": 2}, "mean_difference": 0.475, "mean_absolute_difference_as_percent_of_the_mean_size": 15.6, "mean_absolute_difference_in_changes_between_members_as_percent_of_their_mean_size": 18.6}, "HSE06, relaxed against r²SCAN": {"on_each_member's_sign": {"agree": 6, "disagree": 0}, "on_each_pair's_order": {"agree": 13, "disagree": 0, "too_close_to_tell": 2}, "mean_difference": -0.05, "mean_absolute_difference_as_percent_of_the_mean_size": 1.6, "mean_absolute_difference_in_changes_between_members_as_percent_of_their_mean_size": 9.4}}}, {"quantity": "the formation energy at charge −1, in eV", "methods_and_checks": ["Plane-wave PAW DFT, in periodic amorphous cells of 52 to 72 metal atoms that a learned potential quenched and r²SCAN relaxed. r²SCAN found the structures, and the hybrids are single points there. DD-PBE0 has 1/ε∞ of exact exchange, and HISS is a double range-separated hybrid. \"HSE06, relaxed\" is no single point, but has each structure converged again in HSE06. At each charge DFT relaxed starting structures about the site, and for a full shell that stayed there a learned potential proposed more. The lowest form at the site was taken, which needn't be the lowest in the cell. Where hops were searched, it then settled, step by step, into any lower minimum that it reaches with its electrons kept, either over less than 0.2 eV or, if that minimum is no hop away, by a way no higher than its lowest hop. Values are for the settled form unless they say otherwise. Only forms with the H on metal were searched, and a hydroxyl beside trapped electrons may lie lower, as one did by 1.1 eV in r²SCAN in a cell of amorphous SnO₂. Further electrons count as the defect's if a metal within 4.2 Å of the H has a good share of them, so their trap may be a new bond beside it. Some starts at −1 moved metals, an O or the H by 1 to 3 Å to make room for one, and how fast such a form arises is unknown. The learned potential followed up only the first round of those starts, and only where that gave a new or lower form. A formation energy has the Fermi level at the conduction edge, counts O from ½O₂ and H from ½H₂ at rest, and has Kumagai and Oba's correction for a charge's images. A level (q/q′) is the Fermi level at which those charges tie. Levels are counted from the same method's conduction edge in the perfect cell, with its atoms at rest, so a negative one is in the gap and a positive one in the band. A site that has no such form, as one that traps nothing, has no value. A random sample of defects was repeated, across some tens of amorphous oxides of In or Sn with various other cations. From each method's conduction edge, 136 levels lay on average 0.53 eV higher in r²SCAN than in the RPA with G₀W₀'s edge, and 0.38 higher in HSE06 (20 and 14% of G₀W₀'s gap). DD-PBE0's and HISS's differed from the RPA's by 2 and 4% of it (root mean squares), though their gaps are 19 and 23% wider. None of those was a one-electron level, or that of a hydroxyl's own search. Shallow forms may ionise in a larger cell. Nothing that this method gives for defects in this film has been checked against measurements. Against six measured amorphous oxides with Sn or Mg, HSE06's gaps were on average 31% too narrow, and HISS's and DD-PBE0's 12 and 15% off (root mean squares). What follows is of the same method in oxides of In, Ga and Zn alone. We found no measured thermodynamic level or formation energy of this defect in an amorphous film, so those and their trends with composition are unchecked. In crystalline ZnO, r²SCAN makes H on an O site a shallow donor, as is observed. Five of hydrogen's harmonic wavenumbers in crystalline ZnO and In₂O₃ were 5.3% from measured ones in r²SCAN (root mean square, with the stretches' anharmonicity taken out), which just misses our bar of 5%. This defect's two were 8% low and 5% high. HSE06's gap of amorphous InGaZnO₄ is 21% under measured ones, and DD-PBE0's and HISS's are 8 to 9% over."], "members": [{"member": "cell 1, site 89 (In4)", "r²SCAN": 4.89, "HSE06": 4.78, "DD-PBE0": 4.47, "HISS": 5.15, "HSE06, relaxed": 4.75}, {"member": "cell 2, site 135 (In2La2)", "r²SCAN": 4.33, "HSE06": 3.92, "DD-PBE0": 3.63, "HISS": 3.82, "HSE06, relaxed": 3.89}, {"member": "cell 3, site 96 (In4)", "note": "Its trapped form is shallow in r²SCAN.", "r²SCAN": 5.26, "HSE06": 5.01, "DD-PBE0": 4.72, "HISS": 5.18}, {"member": "cell 4, site 93 (In3La)", "note": "Its trapped form is shallow in r²SCAN.", "r²SCAN": 5.13, "HSE06": 4.84, "DD-PBE0": 4.57, "HISS": 5.06, "HSE06, relaxed": 4.78}, {"member": "cell 5, site 95 (In3La)", "r²SCAN": 4.26, "HSE06": 3.81, "DD-PBE0": 3.52, "HISS": 3.81, "HSE06, relaxed": 3.81}, {"member": "cell 6, site 114 (In2La2)", "note": "Its trapped form is shallow in r²SCAN."}]}, {"quantity": "the energy of filling the same site's vacancy from H₂, from charge 0 to +1, for each H and with electrons at the conduction edge, in eV", "methods_and_checks": ["Plane-wave PAW DFT, in periodic amorphous cells of 52 to 72 metal atoms that a learned potential quenched and r²SCAN relaxed. r²SCAN found the structures, and the hybrids are single points there. DD-PBE0 has 1/ε∞ of exact exchange, and HISS is a double range-separated hybrid. \"HSE06, relaxed\" is no single point, but has each structure converged again in HSE06. At each charge DFT relaxed starting structures about the site, and for a full shell that stayed there a learned potential proposed more. The lowest form at the site was taken, which needn't be the lowest in the cell. Where hops were searched, it then settled, step by step, into any lower minimum that it reaches with its electrons kept, either over less than 0.2 eV or, if that minimum is no hop away, by a way no higher than its lowest hop. Values are for the settled form unless they say otherwise. Only forms with the H on metal were searched, and a hydroxyl beside trapped electrons may lie lower, as one did by 1.1 eV in r²SCAN in a cell of amorphous SnO₂. Further electrons count as the defect's if a metal within 4.2 Å of the H has a good share of them, so their trap may be a new bond beside it. Some starts at −1 moved metals, an O or the H by 1 to 3 Å to make room for one, and how fast such a form arises is unknown. The learned potential followed up only the first round of those starts, and only where that gave a new or lower form. A formation energy has the Fermi level at the conduction edge, counts O from ½O₂ and H from ½H₂ at rest, and has Kumagai and Oba's correction for a charge's images. A level (q/q′) is the Fermi level at which those charges tie. Levels are counted from the same method's conduction edge in the perfect cell, with its atoms at rest, so a negative one is in the gap and a positive one in the band. A site that has no such form, as one that traps nothing, has no value. A random sample of defects was repeated, across some tens of amorphous oxides of In or Sn with various other cations. From each method's conduction edge, 136 levels lay on average 0.53 eV higher in r²SCAN than in the RPA with G₀W₀'s edge, and 0.38 higher in HSE06 (20 and 14% of G₀W₀'s gap). DD-PBE0's and HISS's differed from the RPA's by 2 and 4% of it (root mean squares), though their gaps are 19 and 23% wider. None of those was a one-electron level, or that of a hydroxyl's own search. Shallow forms may ionise in a larger cell. Nothing that this method gives for defects in this film has been checked against measurements. Against six measured amorphous oxides with Sn or Mg, HSE06's gaps were on average 31% too narrow, and HISS's and DD-PBE0's 12 and 15% off (root mean squares). What follows is of the same method in oxides of In, Ga and Zn alone. We found no measured thermodynamic level or formation energy of this defect in an amorphous film, so those and their trends with composition are unchecked. In crystalline ZnO, r²SCAN makes H on an O site a shallow donor, as is observed. Five of hydrogen's harmonic wavenumbers in crystalline ZnO and In₂O₃ were 5.3% from measured ones in r²SCAN (root mean square, with the stretches' anharmonicity taken out), which just misses our bar of 5%. This defect's two were 8% low and 5% high. HSE06's gap of amorphous InGaZnO₄ is 21% under measured ones, and DD-PBE0's and HISS's are 8 to 9% over."], "members": [{"member": "cell 1, site 89 (In4)", "r²SCAN": -0.41, "HSE06": -0.25, "DD-PBE0": 0.05, "HISS": -0.14, "HSE06, relaxed": -0.21}, {"member": "cell 2, site 135 (In2La2)", "r²SCAN": -0.13, "HSE06": 0.07, "DD-PBE0": 0.36, "HISS": 0.21, "HSE06, relaxed": 0.07}, {"member": "cell 3, site 96 (In4)", "r²SCAN": -0.78, "HSE06": -0.62, "DD-PBE0": -0.33, "HISS": -0.57, "HSE06, relaxed": -0.58}, {"member": "cell 4, site 93 (In3La)", "r²SCAN": -0.77, "HSE06": -0.57, "DD-PBE0": -0.28, "HISS": -0.49, "HSE06, relaxed": -0.5}, {"member": "cell 5, site 95 (In3La)", "r²SCAN": -0.14, "HSE06": 0.05, "DD-PBE0": 0.35, "HISS": 0.23, "HSE06, relaxed": 0.06}], "agreement": {"margin": 0.05, "all methods": {"on_each_member's_sign": {"agree": 2, "disagree": 2, "too_close_to_tell": 1}, "on_each_pair's_order": {"agree": 8, "disagree": 0, "too_close_to_tell": 2}}, "HSE06 against r²SCAN": {"on_each_member's_sign": {"agree": 3, "disagree": 1, "too_close_to_tell": 1}, "on_each_pair's_order": {"agree": 8, "disagree": 0, "too_close_to_tell": 2}, "mean_difference": 0.182, "mean_absolute_difference_as_percent_of_the_mean_size": 40.8, "mean_absolute_difference_in_changes_between_members_as_percent_of_their_mean_size": 6.2}, "DD-PBE0 against r²SCAN": {"on_each_member's_sign": {"agree": 2, "disagree": 2, "too_close_to_tell": 1}, "on_each_pair's_order": {"agree": 8, "disagree": 0, "too_close_to_tell": 2}, "mean_difference": 0.476, "mean_absolute_difference_as_percent_of_the_mean_size": 106.7, "mean_absolute_difference_in_changes_between_members_as_percent_of_their_mean_size": 5.7}, "HISS against r²SCAN": {"on_each_member's_sign": {"agree": 3, "disagree": 2}, "on_each_pair's_order": {"agree": 8, "disagree": 0, "too_close_to_tell": 2}, "mean_difference": 0.294, "mean_absolute_difference_as_percent_of_the_mean_size": 65.9, "mean_absolute_difference_in_changes_between_members_as_percent_of_their_mean_size": 20.2}, "HSE06, relaxed against r²SCAN": {"on_each_member's_sign": {"agree": 3, "disagree": 2}, "on_each_pair's_order": {"agree": 8, "disagree": 0, "too_close_to_tell": 2}, "mean_difference": 0.214, "mean_absolute_difference_as_percent_of_the_mean_size": 48.0, "mean_absolute_difference_in_changes_between_members_as_percent_of_their_mean_size": 7.3}}}, {"quantity": "the energy of filling the same site's vacancy from H₂, from charge +2 to +1, for each H and with electrons at the conduction edge, in eV", "methods_and_checks": ["Plane-wave PAW DFT, in periodic amorphous cells of 52 to 72 metal atoms that a learned potential quenched and r²SCAN relaxed. r²SCAN found the structures, and the hybrids are single points there. DD-PBE0 has 1/ε∞ of exact exchange, and HISS is a double range-separated hybrid. \"HSE06, relaxed\" is no single point, but has each structure converged again in HSE06. At each charge DFT relaxed starting structures about the site, and for a full shell that stayed there a learned potential proposed more. The lowest form at the site was taken, which needn't be the lowest in the cell. Where hops were searched, it then settled, step by step, into any lower minimum that it reaches with its electrons kept, either over less than 0.2 eV or, if that minimum is no hop away, by a way no higher than its lowest hop. Values are for the settled form unless they say otherwise. Only forms with the H on metal were searched, and a hydroxyl beside trapped electrons may lie lower, as one did by 1.1 eV in r²SCAN in a cell of amorphous SnO₂. Further electrons count as the defect's if a metal within 4.2 Å of the H has a good share of them, so their trap may be a new bond beside it. Some starts at −1 moved metals, an O or the H by 1 to 3 Å to make room for one, and how fast such a form arises is unknown. The learned potential followed up only the first round of those starts, and only where that gave a new or lower form. A formation energy has the Fermi level at the conduction edge, counts O from ½O₂ and H from ½H₂ at rest, and has Kumagai and Oba's correction for a charge's images. A level (q/q′) is the Fermi level at which those charges tie. Levels are counted from the same method's conduction edge in the perfect cell, with its atoms at rest, so a negative one is in the gap and a positive one in the band. A site that has no such form, as one that traps nothing, has no value. A random sample of defects was repeated, across some tens of amorphous oxides of In or Sn with various other cations. From each method's conduction edge, 136 levels lay on average 0.53 eV higher in r²SCAN than in the RPA with G₀W₀'s edge, and 0.38 higher in HSE06 (20 and 14% of G₀W₀'s gap). DD-PBE0's and HISS's differed from the RPA's by 2 and 4% of it (root mean squares), though their gaps are 19 and 23% wider. None of those was a one-electron level, or that of a hydroxyl's own search. Shallow forms may ionise in a larger cell. Nothing that this method gives for defects in this film has been checked against measurements. Against six measured amorphous oxides with Sn or Mg, HSE06's gaps were on average 31% too narrow, and HISS's and DD-PBE0's 12 and 15% off (root mean squares). What follows is of the same method in oxides of In, Ga and Zn alone. We found no measured thermodynamic level or formation energy of this defect in an amorphous film, so those and their trends with composition are unchecked. In crystalline ZnO, r²SCAN makes H on an O site a shallow donor, as is observed. Five of hydrogen's harmonic wavenumbers in crystalline ZnO and In₂O₃ were 5.3% from measured ones in r²SCAN (root mean square, with the stretches' anharmonicity taken out), which just misses our bar of 5%. This defect's two were 8% low and 5% high. HSE06's gap of amorphous InGaZnO₄ is 21% under measured ones, and DD-PBE0's and HISS's are 8 to 9% over."], "members": [{"member": "cell 1, site 89 (In4)", "r²SCAN": -0.07, "HSE06": -0.2, "DD-PBE0": -0.5, "HISS": -0.65, "HSE06, relaxed": -0.22}, {"member": "cell 2, site 135 (In2La2)", "r²SCAN": -0.31, "HSE06": -0.37, "DD-PBE0": -0.68, "HISS": -0.79, "HSE06, relaxed": -0.4}, {"member": "cell 3, site 96 (In4)", "r²SCAN": 0.07, "HSE06": -0.04, "DD-PBE0": -0.34, "HISS": -0.41, "HSE06, relaxed": -0.07}, {"member": "cell 4, site 93 (In3La)", "r²SCAN": -0.04, "HSE06": -0.15, "DD-PBE0": -0.45, "HISS": -0.59, "HSE06, relaxed": -0.12}, {"member": "cell 5, site 95 (In3La)", "r²SCAN": -0.05, "HSE06": -0.28, "DD-PBE0": -0.57, "HISS": -0.79}], "agreement": {"margin": 0.05, "all methods": {"on_each_member's_sign": {"agree": 2, "disagree": 1, "too_close_to_tell": 2}, "on_each_pair's_order": {"agree": 5, "disagree": 0, "too_close_to_tell": 5}}, "HSE06 against r²SCAN": {"on_each_member's_sign": {"agree": 2, "disagree": 0, "too_close_to_tell": 3}, "on_each_pair's_order": {"agree": 7, "disagree": 0, "too_close_to_tell": 3}, "mean_difference": -0.128, "mean_absolute_difference_as_percent_of_the_mean_size": 118.5, "mean_absolute_difference_in_changes_between_members_as_percent_of_their_mean_size": 45.6}, "DD-PBE0 against r²SCAN": {"on_each_member's_sign": {"agree": 2, "disagree": 1, "too_close_to_tell": 2}, "on_each_pair's_order": {"agree": 7, "disagree": 0, "too_close_to_tell": 3}, "mean_difference": -0.428, "mean_absolute_difference_as_percent_of_the_mean_size": 396.3, "mean_absolute_difference_in_changes_between_members_as_percent_of_their_mean_size": 40.5}, "HISS against r²SCAN": {"on_each_member's_sign": {"agree": 2, "disagree": 1, "too_close_to_tell": 2}, "on_each_pair's_order": {"agree": 6, "disagree": 0, "too_close_to_tell": 4}, "mean_difference": -0.566, "mean_absolute_difference_as_percent_of_the_mean_size": 524.1, "mean_absolute_difference_in_changes_between_members_as_percent_of_their_mean_size": 78.5}, "HSE06, relaxed against r²SCAN": {"on_each_member's_sign": {"agree": 2, "disagree": 1, "too_close_to_tell": 1}, "on_each_pair's_order": {"agree": 4, "disagree": 0, "too_close_to_tell": 2}, "mean_difference": -0.115, "mean_absolute_difference_as_percent_of_the_mean_size": 93.9, "mean_absolute_difference_in_changes_between_members_as_percent_of_their_mean_size": 22.2}}}, {"quantity": "the barrier of the lowest hop found at charge +1 (from H on metal to a hydroxyl), in eV", "methods_and_checks": ["Plane-wave PAW DFT, in periodic amorphous cells of 52 to 72 metal atoms that a learned potential quenched and r²SCAN relaxed. r²SCAN found the structures, and the hybrids are single points there. DD-PBE0 has 1/ε∞ of exact exchange, and HISS is a double range-separated hybrid. \"HSE06, relaxed\" is no single point, but has each structure converged again in HSE06. At each charge DFT relaxed starting structures about the site, and for a full shell that stayed there a learned potential proposed more. The lowest form at the site was taken, which needn't be the lowest in the cell. Where hops were searched, it then settled, step by step, into any lower minimum that it reaches with its electrons kept, either over less than 0.2 eV or, if that minimum is no hop away, by a way no higher than its lowest hop. Values are for the settled form unless they say otherwise. Only forms with the H on metal were searched, and a hydroxyl beside trapped electrons may lie lower, as one did by 1.1 eV in r²SCAN in a cell of amorphous SnO₂. Further electrons count as the defect's if a metal within 4.2 Å of the H has a good share of them, so their trap may be a new bond beside it. Some starts at −1 moved metals, an O or the H by 1 to 3 Å to make room for one, and how fast such a form arises is unknown. The learned potential followed up only the first round of those starts, and only where that gave a new or lower form. A hop moves an O or H by over 1.5 Å to another site, or changes what an H is bonded to. It keeps any trapped electrons at every minimum and saddle on its way, and in r²SCAN has a barrier back of at least 0.15 eV. Its barrier is r²SCAN's highest saddle over the start, with no zero-point energy or correction for images. Where it has several, those within 0.1 eV of that one were tested too, and some lower ones, as where its prefactor is large. Its rate adds the waiting time over any of them that lengthens the wait by a quarter or more in some method. An untested one may still be the slowest. A rate is along that one way, and counts no time in any minimum but the start. A hop's end may fall further. A single hop may be undone, so these aren't the activation energies of diffusion. A hop is a site's lowest of its sort in r²SCAN, even where the defect would sooner ionise. A site has no value where none of that sort was converged, and may have none where its search suggests a lower one, so those that have one needn't be typical. Nor has it one in a method in which the hop is shallow, with a filled level at its start or a counted saddle over the conduction edge or within 0.3 eV of it. A random sample of defects was repeated, across some tens of amorphous oxides of In or Sn with various other cations. Against the RPA at the same structures, 227 barriers differed by 14% of their mean in r²SCAN, 8% in HSE06, 7% in DD-PBE0 and 18% in HISS (root mean squares). On average r²SCAN's were 7% lower, and HISS's 7% higher. The following tests are of the same methods in amorphous In–Ga–Zn oxides, and not in this film. Converged again in cells eight times as large, in r²SCAN at the lower cutoff, 61 barriers moved by 0.10 eV (root mean square; 12% of their mean), and most where the defect rearranges the film widely. Nine more had saddles whose filled level lay over r²SCAN's conduction edge or within 0.3 eV of it, and at least four of those ionised. Even with their electrons kept at the defect, the nine fell by 25% on average (17% in HSE06 at those structures), and two by over 75%. Nothing that this method gives for defects in this film has been checked against measurements. Against six measured amorphous oxides with Sn or Mg, HSE06's gaps were on average 31% too narrow, and HISS's and DD-PBE0's 12 and 15% off (root mean squares). What follows is of the same method in oxides of In, Ga and Zn alone. We found no measured barrier or rate that is known to be this defect's, so these values are unchecked. Models of films' anneals and transistors' drift that were built on like calculations have missed their tests against measurements."], "members": [{"member": "cell 1, site 89 (In4)", "r²SCAN": 1.05, "HSE06": 1.01, "DD-PBE0": 1.02, "HISS": 1.17, "HSE06, relaxed": 1.02}, {"member": "cell 2, site 135 (In2La2)", "r²SCAN": 1.5, "HSE06": 1.6, "DD-PBE0": 1.61, "HISS": 1.86, "HSE06, relaxed": 1.62}, {"member": "cell 3, site 96 (In4)", "note": "In r²SCAN it would probably ionise first.", "r²SCAN": 1.44, "HSE06": 1.47, "DD-PBE0": 1.48, "HISS": 1.73, "HSE06, relaxed": 1.46}, {"member": "cell 4, site 93 (In3La)", "r²SCAN": 1.36, "HSE06": 1.39, "DD-PBE0": 1.41, "HISS": 1.57, "HSE06, relaxed": 1.37}, {"member": "cell 5, site 95 (In3La)", "r²SCAN": 0.81, "HSE06": 0.82, "DD-PBE0": 0.83, "HISS": 0.99, "HSE06, relaxed": 0.82}], "agreement": {"margin": 0.05, "all methods": {"on_each_member's_sign": {"agree": 5, "disagree": 0}, "on_each_pair's_order": {"agree": 10, "disagree": 0}}, "HSE06 against r²SCAN": {"on_each_member's_sign": {"agree": 5, "disagree": 0}, "on_each_pair's_order": {"agree": 10, "disagree": 0}, "mean_difference": 0.026, "mean_absolute_difference_as_percent_of_the_mean_size": 3.4, "mean_absolute_difference_in_changes_between_members_as_percent_of_their_mean_size": 16.9}, "DD-PBE0 against r²SCAN": {"on_each_member's_sign": {"agree": 5, "disagree": 0}, "on_each_pair's_order": {"agree": 10, "disagree": 0}, "mean_difference": 0.038, "mean_absolute_difference_as_percent_of_the_mean_size": 4.1, "mean_absolute_difference_in_changes_between_members_as_percent_of_their_mean_size": 17.5}, "HISS against r²SCAN": {"on_each_member's_sign": {"agree": 5, "disagree": 0}, "on_each_pair's_order": {"agree": 10, "disagree": 0}, "mean_difference": 0.232, "mean_absolute_difference_as_percent_of_the_mean_size": 18.8, "mean_absolute_difference_in_changes_between_members_as_percent_of_their_mean_size": 33.3}, "HSE06, relaxed against r²SCAN": {"on_each_member's_sign": {"agree": 5, "disagree": 0}, "on_each_pair's_order": {"agree": 10, "disagree": 0}, "mean_difference": 0.026, "mean_absolute_difference_as_percent_of_the_mean_size": 3.1, "mean_absolute_difference_in_changes_between_members_as_percent_of_their_mean_size": 17.5}}}, {"quantity": "the barrier of the lowest hop found at charge +1 (H moves among the metals), in eV", "methods_and_checks": ["Plane-wave PAW DFT, in periodic amorphous cells of 52 to 72 metal atoms that a learned potential quenched and r²SCAN relaxed. r²SCAN found the structures, and the hybrids are single points there. DD-PBE0 has 1/ε∞ of exact exchange, and HISS is a double range-separated hybrid. \"HSE06, relaxed\" is no single point, but has each structure converged again in HSE06. At each charge DFT relaxed starting structures about the site, and for a full shell that stayed there a learned potential proposed more. The lowest form at the site was taken, which needn't be the lowest in the cell. Where hops were searched, it then settled, step by step, into any lower minimum that it reaches with its electrons kept, either over less than 0.2 eV or, if that minimum is no hop away, by a way no higher than its lowest hop. Values are for the settled form unless they say otherwise. Only forms with the H on metal were searched, and a hydroxyl beside trapped electrons may lie lower, as one did by 1.1 eV in r²SCAN in a cell of amorphous SnO₂. Further electrons count as the defect's if a metal within 4.2 Å of the H has a good share of them, so their trap may be a new bond beside it. Some starts at −1 moved metals, an O or the H by 1 to 3 Å to make room for one, and how fast such a form arises is unknown. The learned potential followed up only the first round of those starts, and only where that gave a new or lower form. A hop moves an O or H by over 1.5 Å to another site, or changes what an H is bonded to. It keeps any trapped electrons at every minimum and saddle on its way, and in r²SCAN has a barrier back of at least 0.15 eV. Its barrier is r²SCAN's highest saddle over the start, with no zero-point energy or correction for images. Where it has several, those within 0.1 eV of that one were tested too, and some lower ones, as where its prefactor is large. Its rate adds the waiting time over any of them that lengthens the wait by a quarter or more in some method. An untested one may still be the slowest. A rate is along that one way, and counts no time in any minimum but the start. A hop's end may fall further. A single hop may be undone, so these aren't the activation energies of diffusion. A hop is a site's lowest of its sort in r²SCAN, even where the defect would sooner ionise. A site has no value where none of that sort was converged, and may have none where its search suggests a lower one, so those that have one needn't be typical. Nor has it one in a method in which the hop is shallow, with a filled level at its start or a counted saddle over the conduction edge or within 0.3 eV of it. A random sample of defects was repeated, across some tens of amorphous oxides of In or Sn with various other cations. Against the RPA at the same structures, 227 barriers differed by 14% of their mean in r²SCAN, 8% in HSE06, 7% in DD-PBE0 and 18% in HISS (root mean squares). On average r²SCAN's were 7% lower, and HISS's 7% higher. The following tests are of the same methods in amorphous In–Ga–Zn oxides, and not in this film. Converged again in cells eight times as large, in r²SCAN at the lower cutoff, 61 barriers moved by 0.10 eV (root mean square; 12% of their mean), and most where the defect rearranges the film widely. Nine more had saddles whose filled level lay over r²SCAN's conduction edge or within 0.3 eV of it, and at least four of those ionised. Even with their electrons kept at the defect, the nine fell by 25% on average (17% in HSE06 at those structures), and two by over 75%. Nothing that this method gives for defects in this film has been checked against measurements. Against six measured amorphous oxides with Sn or Mg, HSE06's gaps were on average 31% too narrow, and HISS's and DD-PBE0's 12 and 15% off (root mean squares). What follows is of the same method in oxides of In, Ga and Zn alone. We found no measured barrier or rate that is known to be this defect's, so these values are unchecked. Models of films' anneals and transistors' drift that were built on like calculations have missed their tests against measurements."], "members": [{"member": "cell 1, site 89 (In4)", "r²SCAN": 1.7, "HSE06": 1.88, "DD-PBE0": 1.87, "HISS": 2.07, "HSE06, relaxed": 1.9}, {"member": "cell 3, site 96 (In4)", "note": "In r²SCAN it would probably ionise first.", "r²SCAN": 2.44, "HSE06": 2.41, "DD-PBE0": 2.42, "HISS": 2.48, "HSE06, relaxed": 2.4}, {"member": "cell 5, site 95 (In3La)", "r²SCAN": 2.69, "HSE06": 2.83, "DD-PBE0": 2.83, "HISS": 3.18, "HSE06, relaxed": 2.79}, {"member": "cell 6, site 114 (In2La2)", "r²SCAN": 1.99, "HSE06": 2.0, "DD-PBE0": 2.0, "HISS": 2.13, "HSE06, relaxed": 1.99}], "agreement": {"margin": 0.05, "all methods": {"on_each_member's_sign": {"agree": 4, "disagree": 0}, "on_each_pair's_order": {"agree": 6, "disagree": 0}}, "HSE06 against r²SCAN": {"on_each_member's_sign": {"agree": 4, "disagree": 0}, "on_each_pair's_order": {"agree": 6, "disagree": 0}, "mean_difference": 0.075, "mean_absolute_difference_as_percent_of_the_mean_size": 4.1, "mean_absolute_difference_in_changes_between_members_as_percent_of_their_mean_size": 22.2}, "DD-PBE0 against r²SCAN": {"on_each_member's_sign": {"agree": 4, "disagree": 0}, "on_each_pair's_order": {"agree": 6, "disagree": 0}, "mean_difference": 0.075, "mean_absolute_difference_as_percent_of_the_mean_size": 3.9, "mean_absolute_difference_in_changes_between_members_as_percent_of_their_mean_size": 20.5}, "HISS against r²SCAN": {"on_each_member's_sign": {"agree": 4, "disagree": 0}, "on_each_pair's_order": {"agree": 6, "disagree": 0}, "mean_difference": 0.26, "mean_absolute_difference_as_percent_of_the_mean_size": 11.8, "mean_absolute_difference_in_changes_between_members_as_percent_of_their_mean_size": 46.2}, "HSE06, relaxed against r²SCAN": {"on_each_member's_sign": {"agree": 4, "disagree": 0}, "on_each_pair's_order": {"agree": 6, "disagree": 0}, "mean_difference": 0.065, "mean_absolute_difference_as_percent_of_the_mean_size": 3.9, "mean_absolute_difference_in_changes_between_members_as_percent_of_their_mean_size": 24.0}}}]}